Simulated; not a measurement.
{"formula": "Ca2Pd", "space_group": "I4/mcm", "property": "Bader charges", "method": {"name": "r²SCAN, with Bader's analysis of an all-electron density by linearised augmented plane waves (LAPW), on the structure that was relaxed by PAW", "program": "The DFT code, after a first analysis in the DFT code", "known_error": "LAPW is used since a first analysis by PAW showed a very flat density between the atoms. There a small change of the density can create, remove or multiply the electrons outside the atoms, and the DFT code warns that even a small error or strain can change an atom's charge by over 1 e. We give no figure for LAPW's own error, and these values are for one functional, one volume and one k-mesh, and for its default basis. A larger basis can still change or remove a faint maximum."}, "notes": ["A Bader charge is not an oxidation state: in a salt it's usually smaller, and in an alloy it also counts how the atoms share the space.", "Our own script averages the atoms' charges, and gives any maximum of the density on a bond between two like atoms of a non-metal or metalloid to those atoms.", "Electrons between the atoms, as in an electride, count as an atom's unless the density has a maximum there."], "structure": {"cell": {"a": 7.202, "c": 6.33}, "sites": [["Ca", "8h", 0.1808, 0.6808, 0], ["Pd", "4a", 0, 0, 0.25]], "relaxed_in": "r²SCAN", "starting_structure": "a calculated one from the Alexandria database"}, "values": {"mean_charges_e": {"Ca": 1.13, "Pd": -2.12}, "mean_basin_volumes_Å3": {"Ca": 18.8, "Pd": 42.0}, "electrons_outside_the_atoms_per_formula_unit": 0.14}, "ground_state": {"method": "r²SCAN", "program": "dft", "energy_above_hull_meV_per_atom": 33, "magnetic_order": "none"}, "notes_on_the_results": {"notes": ["The density has maxima away from the nuclei, whose 0.14 electrons per formula unit belong to no atom.", "Those maxima are faint: on the way to a nearby nucleus the density falls by at most 0.22%. The charges of a formula unit's atoms add up to the electrons outside the atoms, and so depend on them too.", "No other run in this record confirms LAPW's figures.", "The basins leave out 3% of the cell, where the density is under 0.001 electrons per bohr³ or belongs to no atom."]}, "run_times": {"this_property": ["r²SCAN single point with Bader charges (6 atoms, 576 k-points): 14 s on 4 vCPUs (AMD EPYC).", "r²SCAN all-electron LAPW single point with Bader charges (6 atoms, 576 k-points): 63 s on 4 vCPUs (Intel Xeon).", "Together these used 5.1 vCPU-minutes."]}}